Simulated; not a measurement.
{"formula": "Mn5Si", "space_group": "P4/mmm", "property": "orbital make-up of the electronic states", "method": {"name": "r²SCAN, with Löwdin's projections of the states", "program": "our DFT code", "known_error": "In our tests on 61 crystals, our DFT code and VASP agreed within 0.05 eV on a centre and 1 point on a share nine times in ten, but another choice of orbitals often changes a share by 10 to 60% of itself, and typically moves a centre by 0.1 eV, or by 0.3 for an early metal's d and 0.7 for a metal's p."}, "notes": ["Our DFT code projects the states on free atoms' orbitals, made orthogonal by Löwdin's method, and our own script averages over energy, so counts and shares are approximate.", "A shell's centre is the mean energy of the middle 80% of its filled states, over all its element's atoms, and its marks are the means around their 10% and 90% points. Its count includes its share of the bonds, so a formally empty shell has one too.", "Energies are from the Fermi level, and states are counted down to −12 eV, or −17 for Si 3p. A shell may have gaps between its marks, so its centre is a mean and needn't be a level. Weight in a distant band can pull a mark far out, and the centre too.", "Densities of states are of both spins, and are converged to about 5%, except beside narrow peaks and in dips. Those at the Fermi level are averaged over about 0.1 eV, so beside a steep edge they take in its tail.", "The rest of the states lies in shells that aren't named, such as most elements' outer s, or in no orbital, as between the atoms. Most metals' empty p shells aren't projected on, so their neighbours' counts and shares take in part of that weight.", "The remaining notes are on the crystal's structure and ground state.", "r²SCAN can give a metal moments that are too large, or that the real one lacks, and can choose the wrong order.", "r²SCAN's large moments on Mn made several metals' volumes over 5% too large in our tests."], "caution": "The crystal's structure or ground state is in some doubt; see the notes after the results.", "values": {"filled_shells": {"Mn 3d": {"electrons_per_atom": 5.7, "centre_eV": -3.04, "lower_mark_eV": -4.7, "upper_mark_eV": -1.0}, "Si 3p": {"electrons_per_atom": 3.0, "centre_eV": -5.2, "lower_mark_eV": -9.4, "upper_mark_eV": -1.9}}, "states_at_the_fermi_level_per_eV_per_atom": 0.56, "mean_states_per_eV_per_atom_in_ranges_from_the_fermi_level": {"−1.5 to 0 eV": 0.6, "−0.3 to 0 eV": 0.56, "0 to 0.3 eV": 0.58, "0 to 1.5 eV": 1.03}, "shares_at_the_fermi_level_percent": {"Mn 3d": 78, "Si 3p": 2, "the rest": 19}, "states_at_the_fermi_level_per_eV_per_atom_of_its_element": {"Mn 3d": 0.53, "Si 3p": 0.08}}, "structure": {"cell": {"a": 2.691, "c": 10.801}, "sites": [["Mn", "1a", 0, 0, 0], ["Mn", "2g", 0, 0, 0.3541], ["Mn", "2h", 0.5, 0.5, 0.1806], ["Si", "1d", 0.5, 0.5, 0.5]], "relaxed_in": "r²SCAN", "starting_structure": "a calculated one from the Alexandria database"}, "ground_state": {"method": "r²SCAN", "program": "our DFT code", "energy_above_hull_meV_per_atom": 106, "magnetic_order": "antiferromagnetic", "kind_of_order_is_decided_in_this_method": false}, "notes_on_the_results": {"notes": ["Within 1.5 eV of the Fermi level the density of states, per eV and atom and averaged over about 0.1 eV, is highest (1.39) at +0.70 eV. Within 1.5 eV of the Fermi level it is lowest (0.50) at −0.40 eV.", "The remaining notes are on the crystal's structure and ground state.", "Another structure of this formula, one from Alexandria in space group Amm2, lies 62 meV per atom below the crystal.", "The magnetic order is undecided, since the lowest states are too close to rank with confidence."]}, "run_times": {"this_property": ["Our DFT code, r²SCAN single point with density of states (12 atoms, 507 k-points, 1,728-point k-mesh for the density of states, spin-polarised): 62 s on 16 vCPUs (Intel Xeon)."]}}